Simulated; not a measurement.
{"formula": "ScHf2Sn2", "space_group": "P4/mbm", "property": "electric field gradients and quadrupole couplings", "method": {"name": "r²SCAN", "program": "dft", "known_error": "In our tests on 74 crystals, none a known magnet or with a U, 83 quadrupole couplings lay typically 10% from the measured ones, but small ones can be far off, and in four salts with nearly degenerate d orbitals Fe's Mössbauer splittings were mostly 1.6 to 3 times too large."}, "notes": ["The gradients are for atoms at rest. Vzz is the tensor's principal value of largest size. A coupling is the size of eQVzz/h, for the isotope's tabulated quadrupole moment Q (Stone, IAEA, INDC(NDS)-0833, 2021).", "Spin–orbit coupling is left out, which can move the gradients at and beside Hf and Sn. In our tests it moved some heavy elements' by next to nothing, and Bi's in Bi₂Se₃ by over half.", "The gradients are those of the magnetic state, whose order, uneven filling of the orbitals or slight distortion can give a site a gradient or an asymmetry that the structure's symmetry forbids. Where it makes a site's atoms differ, the largest is given. An NQR line leaves out the hyperfine field of that order, which would split it."], "caution": "Some of these results are doubtful; see the notes after them.", "values": {"sites": {"Sc": {"Vzz_1e21_V_per_m2": 0.17, "asymmetry": 0.0, "Vzz_axis": "along c", "isotope": "45Sc", "quadrupole_coupling_size_MHz": 0.923, "highest_NQR_line_MHz": 0.198}, "Hf": {"Vzz_1e21_V_per_m2": 6.78, "asymmetry": 0.06, "isotope": "177Hf", "quadrupole_coupling_size_MHz": 552, "highest_NQR_line_MHz": 118}, "Sn": {"Vzz_1e21_V_per_m2": 8.29, "asymmetry": 0.15}}}, "structure": {"cell": {"a": 7.599, "c": 3.904}, "sites": [["Sc", "2a", 0, 0, 0], ["Hf", "4h", 0.1612, 0.6612, 0.5], ["Sn", "4g", 0.3606, 0.8606, 0]], "relaxed_in": "r²SCAN", "starting_structure": "a calculated one from the Alexandria database"}, "ground_state": {"method": "r²SCAN", "program": "dft", "energy_above_hull_meV_per_atom": 135, "magnetic_order": "ferromagnetic", "kind_of_order_is_decided_in_this_method": false}, "notes_on_the_results": {"notes": ["At Hf and Sn, a coarser mesh of k-points may change the gradient by up to a quarter, or by 0.04 × 10²¹ V/m² where it is small.", "The remaining notes are on the crystal's structure and ground state.", "The magnetic order is undecided, since the lowest states are too close to rank with confidence. DFT often gives a metal weak moments that the real one lacks, so this one's may not be real."]}, "run_times": {"this_property": ["r²SCAN single point with electric field gradients, 2 runs (10 atoms, spin-polarised): 71 s (792 k-points) and 2.5 min (1,782 k-points) on 16 vCPUs (Intel Xeon)."]}}